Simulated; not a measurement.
{"formula": "LaZrS3", "space_group": "Pnma", "property": "relaxed structure and formation energy", "method": {"name": "r²SCAN", "program": "dft", "known_error": "On compounds other than oxides and halides in our tests, it missed measured formation enthalpies by 0.06 eV per atom and volumes by 1.6% on average. Its competing phases and elements may have used any of our builds. Put on one zero, their energies agreed within 0.13 meV per atom in nine of ten, but about one magnetic run in fifty ended in another state."}, "notes": ["A learned potential took the relaxation's first steps, and DFT finished it. No distortion of lower symmetry was looked for, except any that an order of spins or orbitals brings, so the crystal may be unstable against one.", "The hull is built from a list of measured and predicted phases of these elements, in the same method. Most of those were relaxed by a learned potential and then loosely by DFT, which in a few left the potential's cell as it was.", "In our tests the cohesive energies of 22 transition metals missed by 0.4 eV per atom on average, and a compound carries its elements' errors in proportion.", "The states at the Fermi level are averaged over about 0.1 eV.", "A label such as S1 counts that element's sites, in the structure's order.", "Our list of phases has no other structure of this formula, so none was compared."], "caution": "Some of these results are doubtful; see the notes after them.", "values": {"formation_energy_eV_per_atom": -2.156, "energy_above_hull_meV_per_atom": 53, "cohesive_energy_eV_per_atom": 5.85, "band_gap_eV": 0.0, "states_at_fermi_level_per_eV_per_atom": 0.3, "unenhanced_sommerfeld_coefficient_mJ_per_K2_per_mol_of_atoms": 0.7, "density_g_per_cm3": 4.98, "volume_Å3_per_atom": 21.77, "magnetic_order": "antiferromagnetic", "kind_of_order_is_decided_in_this_method": true, "net_moment_μB_per_formula_unit": 0.0, "dimensions_of_bonding": 3, "is_polar": false, "nearest_neighbours_Å": {"Zr–S": 2.53, "La–S": 2.98}, "neighbours": {"La": "9 S at 2.98 to 3.39 Å, 1 Zr at 3.77 Å and 2 La at 3.86 Å", "Zr": "6 S at 2.53 to 2.62 Å [ZrS₆ octahedron, angles 85 to 96°]", "S1": "1 Zr at 2.55 Å and 4 La (2 at 3.03 and 2 at 3.09 Å)", "S2": "2 Zr at 2.62 Å (95° apart) and 3 La (2 at 2.98 and 1 at 3.20 Å)", "S3": "3 Zr (1 at 2.53 and 2 at 2.60 Å) and 2 La at 2.99 and 3.39 Å"}, "shortest_distances_of_other_pairs_Å": {"Zr–Zr": 3.53}, "lowest_mixture_of_other_formulas": [{"formula": "La2ZrS5", "space_group": "Pnma", "share_of_atoms": 0.8, "formation_energy_eV_per_atom": -2.297, "structure_is_from": "the Materials Project"}, {"formula": "ZrS", "space_group": "P-6m2", "share_of_atoms": 0.2, "formation_energy_eV_per_atom": -1.859, "structure_is_by_analogy": true}], "energy_above_that_mixture_meV_per_atom": 53}, "structure": {"cell": {"a": 8.286, "b": 3.864, "c": 13.597}, "sites": [["La", "4c", 0.0769, 0.25, 0.173], ["Zr", "4c", 0.343, 0.25, 0.9484], ["S", "4c", 0.196, 0.25, 0.7837], ["S", "4c", 0.3416, 0.25, 0.5139], ["S", "4c", 0.475, 0.25, 0.1164]], "relaxed_in": "r²SCAN", "before_relaxation": {"source": "a calculated one from the Alexandria database", "space_group": "Pnma", "cell": {"a": 8.294, "b": 3.851, "c": 13.594}, "sites": [["La", "4c", 0.0769, 0.25, 0.1728], ["Zr", "4c", 0.3435, 0.25, 0.9481], ["S", "4c", 0.1961, 0.25, 0.7828], ["S", "4c", 0.3429, 0.25, 0.5137], ["S", "4c", 0.4718, 0.25, 0.118]]}}, "notes_on_the_results": {"notes": ["Through its 9 S, La shares faces with 4 La and 1 Zr, edges with 2 La and 4 Zr, and corners with 4 La and 5 Zr. Through its 6 S, Zr shares a face with 1 La, edges with 4 La and 4 Zr, and corners with 5 La.", "The formation energy is relative to double hcp La, ω-Zr (lower in r²SCAN than its usual form) and orthorhombic S₈.", "DFT often gives a metal weak moments that the real one lacks, so this one's may not be real.", "It has no gap, as the valence and conduction bands overlap, by at least 0.46 eV."]}, "run_times": {"relaxation_and_ground_state": ["The learned potential PET-MAD, first guess at the structure, which DFT may not use (20 atoms): 12 s on 4 vCPUs (AMD EPYC).", "r²SCAN single point, 2 runs (20 atoms): 34 s (72 k-points, light settings) and 36 s (24 k-points, spin-polarised) on 4 vCPUs (Intel Xeon).", "r²SCAN single point, 13 runs (spin-polarised): from 15 s (40 atoms, 36 k-points, light settings) to 77 s (20 atoms, 72 k-points, light settings) on 16 vCPUs, summing to 7.3 min.", "r²SCAN relaxation, 2 runs (20 atoms, spin-polarised): 69 s (84 k-points, 6 steps) and 1.9 min (210 k-points, 4 steps) on 16 vCPUs (Intel Xeon).", "r²SCAN single point with band energies, 3 runs (20 atoms, 210 k-points, spin-polarised): from 25 s (bands at 30 k-points) to 2.0 min (bands at 169 k-points) on 16 vCPUs, summing to 4.1 min.", "Together these used 4.0 vCPU-hours."]}}